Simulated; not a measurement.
{"formula": "Ca2Ni3CuGa4", "space_group": "P-4m2", "property": "plasma frequency and Fermi velocity", "method": {"name": "r²SCAN", "program": "The DFT code and BoltzTraP2 26.3.1", "known_error": "In our tests on 28 metals, its plasma frequencies missed the measured ones by 13% in the median and were mostly too high, most of all in the magnets Fe and FeSn, at 1.7 and 2.6 times the measured."}, "notes": ["BoltzTraP2 interpolated the bands from 312 irreducible k-points. The sums over the Fermi surface are at 300 K, without spin–orbit coupling. The plasma frequency is Drude's, unscreened. All electrons are taken to have one mean free path λ, which isn't calculated. Correlations that make electrons heavier are left out."], "structure": {"cell": {"a": 4.216, "c": 9.389}, "sites": [["Ca", "2g", 0, 0.5, 0.2455], ["Ni", "1a", 0, 0, 0], ["Ni", "2g", 0, 0.5, 0.6249], ["Cu", "1b", 0.5, 0.5, 0], ["Ga", "1c", 0.5, 0.5, 0.5], ["Ga", "1d", 0, 0, 0.5], ["Ga", "2g", 0, 0.5, 0.8755]], "relaxed_in": "r²SCAN", "starting_structure": "a calculated one from the Alexandria database"}, "values": {"plasma_frequency_eV": 4.9, "rms_fermi_velocity_1e5_m_per_s": 5.47, "resistivity_times_mean_free_path_1e-16_ohm_m2": 11.8, "lowest_plasma_frequency_eV": 3.88, "highest_plasma_frequency_eV": 5.34, "resistivity_times_mean_free_path_along_best_axis_1e-16_ohm_m2": 9.81, "resistivity_times_mean_free_path_along_worst_axis_1e-16_ohm_m2": 19.7}, "ground_state": {"method": "r²SCAN", "program": "dft", "energy_above_hull_meV_per_atom": 51, "magnetic_order": "none"}, "notes_on_the_results": {"notes": ["The plasma frequency is 5.34 eV in the ab plane and 3.88 along c, with a root mean square of 4.90. On their own k-mesh, these sums have 0.51 states per eV and atom at the Fermi level.", "The resistivity times λ is 9.81 × 10⁻¹⁶ Ω m² in the ab plane and 19.7 along c, with a harmonic mean of 11.8."]}, "run_times": {"this_property": ["r²SCAN single point with band energies (10 atoms, 294 k-points, bands at 56 k-points): 32 s on 4 vCPUs (AMD EPYC).", "r²SCAN single point with band energies, 4 runs (10 atoms, 294 k-points): from 13 s (bands at 312 k-points) to 30 s (bands at 320 k-points) on 16 vCPUs (AMD EPYC), summing to 82 s.", "BoltzTraP2, band interpolation and Boltzmann transport, 3 runs (10 atoms, 9 bands): from 4 s (56 irreducible k-points) to 6 s (312 irreducible k-points) on 4 vCPUs (AMD EPYC), summing to 15 s.", "Together these used 25 vCPU-minutes."]}}